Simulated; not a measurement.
{"formula": "CrF3·3H2O", "space_group": "R3m", "property": "effective masses", "method": {"name": "r²SCAN+U+rVV10 without spin–orbit coupling or phonons, as the bare bands' conductivity masses, averaged over each edge's carriers at 300 K", "program": "The DFT code and BoltzTraP2 26.3.1"}, "notes": ["A carrier's mass is the harmonic mean over directions.", "The distance to the next band is the least at one k-point, among the states within 0.1 eV of the edge.", "A density-of-states mass is that of one band with both spins which would hold as many carriers.", "The moments are held in their order, which a real crystal may have lost at 300 K. Another order, even of nearly the same energy, can halve or double a heavy mass.", "These masses can depend strongly on the U, and with the same U two codes differed by a quarter in one of our tests. Real carriers in such a crystal may hop as small polarons, which are left out.", "Coordinates of k are in the reciprocal axes of the conventional cell.", "The remaining notes are on the crystal's structure and ground state.", "In our tests on oxides, the gap in r²SCAN with a U missed measured ones by 0.5 eV on average, and was about as often too wide as too narrow.", "r²SCAN+U+rVV10 can choose the wrong magnetic order, or give one to a crystal that really has none."], "caution": "Some of these results are doubtful; see the notes after them.", "structure": {"cell": {"a": 7.209, "c": 7.532}, "sites": [["Cr", "3a", 0, 0, 0], ["O", "9b", 0.1281, 0.8719, 0.1559], ["H", "18c", 0.0601, 0.3452, 0.1657], ["F", "9b", 0.2069, 0.7931, 0.5259]], "relaxed_in": "r²SCAN+U+rVV10 (U = 1 eV on Cr)", "starting_structure": "a guess, made by putting other elements into another crystal's structure, and relaxing or resizing it with learned potentials"}, "values": {"electron_mass_mₑ": 4.6, "electron_masses_by_direction_mₑ": {"in the ab plane": 4.1, "along c": 6.0}, "electron_density_of_states_mass_mₑ": 7.5, "effective_density_of_conduction_states_at_300_K_per_cm3": 5.1e+20, "conduction_bottom_at": "zone-boundary point k = (0.5, 0.5, 0)", "distance_to_the_next_conduction_band_of_its_spin_eV": 0.0, "distance_to_the_conduction_bottom_of_the_other_spin_eV": 0.7, "hole_mass_mₑ": 17, "hole_masses_by_direction_mₑ": {"in the ab plane": 15, "along c": 22}, "hole_density_of_states_mass_mₑ": 11, "effective_density_of_valence_states_at_300_K_per_cm3": 9.4e+20, "valence_top_at": "Γ", "distance_to_the_next_valence_band_of_its_spin_eV": 0.19, "distance_to_the_valence_top_of_the_other_spin_eV": 1.63}, "ground_state": {"method": "r²SCAN+U+rVV10", "program": "dft", "energy_above_hull_meV_per_atom": 0, "magnetic_order": "ferromagnetic", "kind_of_order_is_decided_in_this_method": false}, "notes_on_the_results": {"notes": ["The remaining notes are on the crystal's structure and ground state.", "The magnetic order is undecided, since the lowest states are too close to rank with confidence."], "on_the_method": {"known_error": "We have no test on magnets or on crystals of molecules or on bands as narrow as its electrons' and holes', whose masses depend strongly on the functional and the U, and whose real carriers often hop as small polarons."}}, "run_times": {"this_property": ["r²SCAN+U+rVV10 single point with band energies, 6 runs (13 atoms, 432 k-points, spin-polarised): from 12 s (bands at 72 k-points) to 32 s (bands at 320 k-points) on 16 vCPUs (Intel Xeon), summing to 2.0 min.", "BoltzTraP2, band interpolation and Boltzmann transport (13 atoms, 5 bands, 285 irreducible k-points): 9 s on 4 vCPUs (Intel Xeon).", "Together these used 32 vCPU-minutes."]}}